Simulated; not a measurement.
{"material": "amorphous Si₃₈B₃₂Al₃₀ oxide", "family": "silicate glasses and oxynitrides", "design": {"base": "Si", "second": "Al", "second_percent": 30, "third": "B", "third_percent": 32, "fourth": null, "fourth_percent": 0, "nitrogen": 0}, "nominal_atomic_percent": {"Al": 11.15, "B": 11.9, "O": 62.83, "Si": 14.13}, "method": "The learned potential PET-MAD-S 1.6 cooled 6 melts of about 100 atoms (starting temperature 4000 to 4500 K) at 110 to 120 K/ps, with its pressure corrected to DFT's, to 45% of their starting temperature, and then to 300 K in a few ps. r²SCAN+rVV10 then relaxed each glass's atoms and volume at 0 K. Springs kept the hot anions from pairing. So fast a quench leaves more disorder than a real glass has, and the composition may really crystallise or unmix. VASP then calculated the cells in r²SCAN+rVV10 at one k-point, without spin. A cell counts as relaxed if no force is over 0.15 eV/Å. A learned potential proposes how the ions follow a strain or a field, and directions in which it slides are pinned. That can leave one cell's modulus a fifth too high. The moduli are Voigt's averages, an upper bound. Neighbours are counted within 1.32 times the cation's usual distance to its three nearest anions, and their means are over the cations. The mean bond length averages each kind of bond's median. The formation energy is from the elements' crystals and molecules, whose runs had their own cutoff and k-meshes, with no correction. The electrons' responses are plain r²SCAN's. The spectrum is of independent electrons on a finer mesh, with the empty bands raised by HSE06's shift. Tauc's line is fitted where α is 30,000 to 200,000 per cm, and no gap is given where it ends well below the cells' lowest transitions. The index is at 633 nm, from ε∞ in a finite field, with that spectrum's dispersion.", "check_against_measurements": {"summary": "Against measurements on dense films and bulk glasses of oxides and oxynitrides, this method's mean error, and its root-mean-square error in a change, were: density 1% low and 5% (45 cases); Young's modulus 18% low and 21% (29 cases); index 1% high and 3% (34 cases); dielectric constant κ 3% low and 37% (76 cases); Tauc gap 13% low and 23% (31 cases, and 1 with no value). Over amorphous materials of all sorts, they were 1% high and 2% for 50 bond lengths, and 1% high and 13% for 53 coordination numbers. No formation energy or thermal conductivity was compared.", "properties": {"density": {"bar": "met", "least_change_taken_as_resolved": "12%"}, "Young's modulus": {"bar": "missed, with an error in a change of 21% (23% among films), against a bar of 11% and 64% for predicting no change", "least_change_taken_as_resolved": "26%"}, "refractive index": {"bar": "missed, with an error in a change of 4.1% among films, against a bar of 3.5% and 19% for predicting no change", "least_change_taken_as_resolved": "7%"}, "dielectric constant κ": {"bar": "missed, with an error in a change of 37% (45% among films), against a bar of 15% and 90% for predicting no change", "least_change_taken_as_resolved": "57%"}, "Tauc gap": {"bar": "missed, with an error in a change of 23%, against a bar of 9% and 39% for predicting no change", "least_change_taken_as_resolved": "26%"}, "mean bond length": {"bar": "missed, with an error in a change of 2.7% among films, against a bar of 2% and 22% for predicting no change", "least_change_taken_as_resolved": "4%"}, "mean coordination number": {"bar": "missed, with an error in a change of 13% (15% among films), against a bar of 10% and 69% for predicting no change", "least_change_taken_as_resolved": "17%"}}}, "density_g_per_cm3": {"mean": 2.336, "standard_error": 0.05, "cells": 6}, "youngs_modulus_gpa": {"mean": 62.561, "standard_error": 3.425, "cells": 6}, "refractive_index": {"mean": 1.527, "standard_error": 0.007, "cells": 4}, "static_dielectric_constant": {"mean": 4.947, "standard_error": 0.096, "cells": 4}, "tauc_gap_ev": {"mean": 6.814, "standard_error": 0.114, "cells": 4}, "mean_coordination": {"mean": 3.734, "standard_error": 0.016, "cells": 6}, "mean_bond_length_angstrom": {"mean": 1.602, "standard_error": 0.002, "cells": 6}, "formation_energy_ev_per_atom": {"mean": -2.86, "standard_error": 0.006, "cells": 6}, "reuss_lower_bound_on_youngs_modulus_gpa": 51.476, "neighbours": {"Al": {"O": {"number": 4.179, "median_distance_angstrom": 1.759}}, "B": {"O": {"number": 2.986, "median_distance_angstrom": 1.368}}, "O": {"Al": {"number": 0.747, "median_distance_angstrom": 1.759}, "B": {"number": 0.565, "median_distance_angstrom": 1.368}, "Si": {"number": 0.899, "median_distance_angstrom": 1.618}}, "Si": {"O": {"number": 4.012, "median_distance_angstrom": 1.618}}}, "spectrum": {"note": "Near and below the gap it includes the defect states that so fast a quench leaves.", "photon_energy_ev": [5.8, 6.3, 6.8, 7.3, 7.8, 8.3, 8.8, 9.3, 9.8], "epsilon_2": [0.001, 0.01, 0.028, 0.077, 0.175, 0.326, 0.551, 0.859, 1.335]}, "notes_on_the_results": {"remarks": ["HSE06's highest filled and lowest empty levels at Γ, which may be a defect's, lie 5.40, 6.33, 6.46, 5.94 eV apart in the cells. It puts the six levels on each side of the gap 1.15 eV further apart, on average, than r²SCAN does.", "Tauc's line is fitted to the cells' mean r²SCAN spectrum of independent electrons, raised by that much, where α is 30,000 to 200,000 cm⁻¹. α first reaches 10,000 cm⁻¹ at 7.05 eV and 100,000 cm⁻¹ at 8.60 eV.", "The cells' own indices are 1.542, 1.516, 1.534, 1.515, and those cells' mean density is 2.361 g/cm³."]}, "run_times": ["melt and quench on the learned potential PET-MAD-S 1.6 (with VASP's single points, to correct its pressure), 4 runs (97 to 102 atoms): 2,565 to 8,352 s each on 4 vCPUs (AMD EPYC, Intel Xeon).", "r²SCAN+rVV10 relaxation in VASP, 6 runs (97 to 102 atoms): 242 to 401 s each on 16 vCPUs (AMD EPYC).", "r²SCAN response to a field in VASP, 4 runs (97 to 102 atoms): 1,036 to 1,810 s each on 16 vCPUs (AMD EPYC).", "r²SCAN+rVV10 force constants in VASP, 4 runs (97 to 102 atoms): 503 to 713 s each on 16 vCPUs (AMD EPYC).", "r²SCAN+rVV10 elastic constants in VASP, 6 runs (97 to 102 atoms): 629 to 1,206 s each on 16 vCPUs (AMD EPYC, Intel Xeon).", "HSE06 levels in VASP, 4 runs (97 to 102 atoms): 135 to 158 s each on 16 vCPUs (AMD EPYC, Intel Xeon).", "r²SCAN optical spectrum in VASP, 4 runs (97 to 102 atoms): 334 to 415 s each on 16 vCPUs (AMD EPYC, Intel Xeon).", "melt and quench on the learned potential PET-MAD-S 1.6, 2 runs (97 to 102 atoms): 2,773 to 7,782 s each on 4 vCPUs (AMD EPYC, Intel Xeon).", "r²SCAN response to a field in VASP (again, by damped steps, as the Born charges had missed their sum rule) (102 atoms): 1,455 s on 16 vCPUs (Intel Xeon)."]}